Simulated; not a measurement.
{"material": "amorphous SiO₂/largely crystalline HfO₂ with an oxide layer of 75% Li and 25% Na", "family": "dipole layers between amorphous silica and largely crystalline hafnia", "design": {"dopant": "Li", "codopant": "Na", "share": 25}, "added_cations_1e14_per_cm2": {"Li": 5.44, "Na": 1.81}, "method": "Learned potentials made this structure. NEP89 quenched the two films, and PET-MAD relaxed them, and then, with every mass set to 25 u, melted the middle of the stack at 5000 K, held it at 3200 K for 4.5 ps, cooled it to 1400 K in 9 ps and then to 100 K, and relaxed it. r²SCAN at 500 eV (PAW, Γ point, dipole correction) then relaxed it for up to 12 steps, towards 0.12 eV/Å. Atoms tagged 0 stayed where the potentials put them, and those tagged 2 moved as one body. The undoped stacks' and crystalline oxides' values were calculated beforehand in the DFT code, with the same PAW files. A threshold shift is the vacuum step of a blank, which is the same stack with a layer of HfO₂, less this stack's.", "check_against_measurements": "This method missed its check: for six elements, differences between mean shifts were 0.32 V off, where 0.25 was allowed and predicting no change gives 0.44. That supports a large change's direction, and not its size. The other quantities are unchecked. No measured shift was compared for Li. No measured shift was compared for Na.", "limits": "There is no silicon channel, gate metal or fixed charge, and the layer was put at the interface by hand. The potentials have no explicit long-range electrostatics. PET-MAD's energies favour large dipoles more than r²SCAN's do, so it probably exaggerates differences between layers. The slab's free faces can set its gap. The melt's height is fixed by an assumed volume for each oxide, which the added thickness mostly repeats.", "note": "This is one small glass. Its step scatters from glass to glass by 0.6 to 1.2 V, depending on the layer, so only the mean of many is a prediction. A state's shares are as the DFT code divides it among the atoms, and another division would give other shares.", "zero_of_the_shifts": "The blank only adds HfO₂ to HfO₂, which should shift nothing, yet its vacuum step lies 0.26 ± 0.05 V from that of the stack with no layer, for an unknown cause. So the zero of these shifts is unsure by about that much, and those from the blank were mostly more negative than the measured ones.", "threshold_shift_of_all_cells_V": {"mean": -1.028, "standard_error": 0.078, "cells": 127, "mean_from_the_stack_with_no_layer": -0.762}, "r2SCAN": {"vacuum_step_hafnia_less_silica_eV": 0.75, "slab_gap_eV": 3.539, "highest_filled_state_shares": {"Si": 0.0, "O": 0.95, "Hf": 0.05, "Li": 0.0, "Na": 0.0}, "lowest_empty_state_shares": {"Si": 0.31, "O": 0.66, "Hf": 0.0, "Li": 0.03, "Na": 0.0}, "threshold_shift_V": -2.017, "largest_force_left_eV_per_angstrom": 0.733, "dopants": {"Li": {"effective_coordination_number": 2.96, "oxygen_bond_angstrom": 1.985, "share_of_its_oxygens_on_Si": 0.61, "share_of_its_oxygens_on_Hf": 0.67}, "Na": {"effective_coordination_number": 4.36, "oxygen_bond_angstrom": 2.264, "share_of_its_oxygens_on_Si": 0.33, "share_of_its_oxygens_on_Hf": 1.0}}, "Si_O_Si_bridges": 41, "oxygens_on_one_Si": 15, "O_O_bonds": 0}, "structure_from_the_learned_potentials": {"cell_angstrom": [10.5, 10.5, 28.0], "elements": "Si O Si O O O O O O Si O O Si O O O Si O O O Si O O O Si O O O O O Si O Si Si Si Si Si Si O O O O O Si Si O O O Si O O Si O Si Si O O Si O Si O O O O Si O O O O O Si O O O O Hf O O O O Hf O O Hf O Hf Hf O O O O O Hf O Hf O Hf O Hf Hf Hf O Hf O Hf O Hf O Hf O O Hf O O Hf O Hf O O O O O O Hf Hf Hf Hf O O O O Hf O O O O O O O O O Hf O O Li Li Li Na O O O Na Li O Li Li", "tags": "110101100111101110000000111110101111000111001001001010011001101110010001122221121222121211112112111212122211222112112211121112211222222211112212111111111111", "positions_angstrom": [[10.071, 5.074, 11.571], [7.958, 0.456, 12.992], [9.562, 9.841, 6.786], [0.374, 8.914, 12.375], [8.583, 8.67, 6.177], [8.893, 4.843, 10.555], [1.639, 1.599, 12.234], [3.155, 3.699, 8.341], [9.185, 4.072, 6.081], [2.473, 5.562, 11.47], [2.685, 0.538, 10.052], [0.119, 0.188, 10.474], [7.835, 8.308, 10.015], [2.905, 9.26, 8.073], [4.315, 9.091, 10.435], [5.799, 3.534, 10.208], [2.928, 9.457, 9.669], [1.441, 1.63, 7.776], [7.373, 2.01, 6.26], [2.531, 6.176, 7.79], [7.741, 3.559, 6.712], [5.068, 5.57, 8.07], [2.299, 7.861, 5.85], [6.284, 1.317, 8.532], [1.352, 1.207, 10.677], [1.154, 2.699, 10.001], [9.474, 8.277, 10.103], [0.975, 5.554, 10.83], [5.828, 8.804, 12.689], [8.574, 0.166, 7.802], [6.76, 7.469, 12.752], [7.752, 3.458, 8.367], [4.712, 9.708, 11.931], [6.811, 2.56, 9.491], [5.322, 2.691, 15.251], [7.22, 0.554, 11.571], [7.122, 0.737, 7.275], [2.515, 6.272, 6.173], [0.587, 4.054, 7.796], [3.316, 9.798, 12.742], [5.532, 0.651, 11.719], [3.492, 5.637, 10.196], [2.121, 0.061, 5.872], [1.067, 1.28, 6.207], [9.409, 6.641, 14.181], [4.037, 5.784, 5.696], [10.129, 0.573, 5.873], [1.667, 8.571, 10.185], [3.575, 5.255, 8.625], [0.416, 9.106, 7.297], [2.673, 4.056, 12.156], [7.108, 8.424, 6.876], [9.804, 6.177, 12.684], [5.492, 5.781, 6.51], [1.964, 9.177, 6.747], [7.195, 7.217, 11.119], [5.857, 6.312, 13.404], [1.657, 3.068, 8.512], [7.347, 8.009, 8.436], [1.451, 3.152, 12.774], [7.424, 9.753, 10.59], [6.373, 9.893, 6.717], [2.71, 6.639, 12.653], [10.498, 3.711, 12.41], [0.231, 9.057, 10.787], [0.985, 2.749, 5.498], [1.237, 5.369, 5.625], [7.696, 1.828, 10.663], [6.233, 7.219, 6.244], [6.572, 4.59, 6.184], [0.334, 4.105, 6.195], [8.114, 7.69, 13.699], [5.013, 9.641, 17.522], [2.246, 8.253, 20.681], [0.483, 3.32, 22.496], [3.995, 7.14, 20.968], [5.74, 5.733, 20.482], [9.313, 2.195, 16.32], [0.608, 1.934, 18.852], [7.499, 0.513, 22.433], [3.756, 8.226, 16.987], [3.991, 3.324, 22.495], [0.489, 0.511, 22.439], [3.988, 1.889, 20.97], [4.673, 4.167, 15.036], [0.495, 7.137, 20.975], [9.313, 1.3, 18.131], [7.487, 3.323, 22.492], [7.482, 1.73, 18.886], [9.208, 7.584, 16.902], [7.304, 0.35, 16.714], [2.384, 1.584, 16.615], [9.237, 4.472, 22.07], [6.876, 2.672, 14.776], [5.683, 5.558, 18.326], [2.233, 0.476, 20.485], [8.162, 1.062, 15.129], [2.896, 6.251, 16.412], [5.74, 0.908, 18.13], [2.237, 4.472, 22.07], [0.099, 8.93, 16.327], [5.739, 3.004, 20.675], [8.973, 6.171, 18.222], [3.987, 5.764, 22.436], [0.485, 1.886, 20.968], [4.001, 8.572, 22.496], [4.475, 6.113, 14.924], [0.443, 6.7, 18.828], [5.74, 4.474, 22.064], [7.494, 8.572, 22.494], [5.745, 8.256, 20.673], [2.527, 1.149, 14.769], [1.263, 4.265, 17.679], [9.238, 5.732, 20.489], [2.244, 5.856, 18.265], [7.478, 4.798, 17.719], [9.248, 9.725, 22.065], [9.248, 8.254, 20.681], [3.884, 4.432, 18.396], [0.258, 7.522, 14.649], [3.675, 8.063, 14.885], [0.5, 8.569, 22.502], [5.277, 2.312, 16.813], [2.446, 2.727, 18.201], [2.021, 8.396, 13.587], [7.49, 1.888, 20.964], [5.748, 9.722, 22.065], [5.51, 6.657, 16.544], [10.095, 10.063, 17.886], [5.742, 0.48, 20.482], [7.486, 5.765, 22.442], [7.495, 7.139, 20.969], [3.991, 0.513, 22.438], [2.236, 3.0, 20.684], [9.243, 0.479, 20.478], [2.231, 5.728, 20.486], [1.935, 8.77, 17.392], [4.0, 1.668, 18.939], [4.028, 7.062, 18.758], [1.603, 9.876, 14.901], [0.489, 5.761, 22.447], [2.246, 9.722, 22.07], [7.324, 7.054, 18.872], [9.237, 3.007, 20.676], [4.834, 2.638, 11.55], [7.007, 5.134, 10.621], [9.429, 4.168, 9.022], [0.213, 3.962, 15.717], [1.606, 2.893, 14.341], [9.056, 5.437, 15.15], [9.436, 10.029, 15.116], [7.134, 8.558, 16.981], [7.833, 4.182, 15.846], [4.409, 1.617, 14.404], [9.223, 9.422, 13.381], [1.474, 10.018, 18.832]]}, "structure_after_r2SCAN": {"cell_angstrom": [10.5, 10.5, 28.0], "elements": "Si O Si O O O O O O Si O O Si O O O Si O O O Si O O O Si O O O O O Si O Si Si Si Si Si Si O O O O O Si Si O O O Si O O Si O Si Si O O Si O Si O O O O Si O O O O O Si O O O O Hf O O O O Hf O O Hf O Hf Hf O O O O O Hf O Hf O Hf O Hf Hf Hf O Hf O Hf O Hf O Hf O O Hf O O Hf O Hf O O O O O O Hf Hf Hf Hf O O O O Hf O O O O O O O O O Hf O O Li Li Li Na O O O Na Li O Li Li", "tags": "110101100111101110000000111110101111000111001001001010011001101110010001122221121222121211112112111212122211222112112211121112211222222211112212111111111111", "positions_angstrom": [[9.898, 5.163, 11.794], [8.006, 0.376, 12.788], [9.562, 9.841, 6.786], [0.328, 8.888, 12.261], [8.583, 8.67, 6.177], [8.795, 4.995, 10.677], [1.534, 1.551, 12.179], [3.155, 3.699, 8.341], [9.185, 4.072, 6.081], [2.389, 5.568, 11.486], [2.703, 0.54, 10.005], [0.138, 0.15, 10.325], [7.894, 8.329, 9.953], [2.905, 9.26, 8.073], [4.39, 9.079, 10.321], [5.749, 3.522, 10.229], [2.968, 9.455, 9.657], [1.441, 1.63, 7.776], [7.373, 2.01, 6.26], [2.531, 6.176, 7.79], [7.741, 3.559, 6.712], [5.068, 5.57, 8.07], [2.299, 7.861, 5.85], [6.284, 1.317, 8.532], [1.347, 1.171, 10.606], [1.13, 2.686, 9.98], [9.528, 8.261, 9.953], [0.813, 5.804, 11.16], [5.84, 8.856, 12.609], [8.574, 0.166, 7.802], [6.792, 7.533, 12.672], [7.752, 3.458, 8.367], [4.728, 9.722, 11.821], [6.772, 2.591, 9.475], [5.27, 2.752, 14.723], [7.243, 0.556, 11.408], [7.122, 0.737, 7.275], [2.515, 6.272, 6.173], [0.587, 4.054, 7.796], [3.264, 9.812, 12.497], [5.566, 0.646, 11.568], [3.348, 5.67, 10.169], [2.121, 0.061, 5.872], [1.067, 1.28, 6.207], [9.253, 6.824, 14.521], [4.037, 5.784, 5.696], [10.129, 0.573, 5.873], [1.724, 8.54, 10.168], [3.575, 5.255, 8.625], [0.416, 9.106, 7.297], [2.549, 4.011, 11.988], [7.108, 8.424, 6.876], [9.475, 5.887, 13.141], [5.492, 5.781, 6.51], [1.964, 9.177, 6.747], [7.292, 7.314, 11.088], [5.901, 6.276, 13.081], [1.657, 3.068, 8.512], [7.347, 8.009, 8.436], [1.339, 3.134, 12.639], [7.477, 9.808, 10.396], [6.373, 9.893, 6.717], [2.858, 6.542, 12.698], [10.379, 3.655, 12.283], [0.255, 9.031, 10.679], [0.985, 2.749, 5.498], [1.237, 5.369, 5.625], [7.733, 1.884, 10.592], [6.233, 7.219, 6.244], [6.572, 4.59, 6.184], [0.334, 4.105, 6.195], [8.042, 7.805, 13.717], [4.863, 9.866, 17.013], [2.011, 8.504, 20.155], [0.248, 3.571, 21.97], [3.76, 7.39, 20.442], [5.506, 5.984, 19.956], [9.064, 2.405, 16.008], [0.317, 2.209, 18.345], [7.264, 0.764, 21.907], [3.77, 8.334, 16.521], [3.756, 3.575, 21.968], [0.254, 0.762, 21.913], [3.754, 2.14, 20.443], [4.624, 4.211, 14.487], [0.26, 7.388, 20.448], [9.103, 1.303, 17.761], [7.252, 3.574, 21.966], [7.279, 1.952, 18.392], [8.934, 7.82, 16.137], [7.354, 0.367, 16.417], [2.333, 1.678, 16.305], [9.002, 4.723, 21.543], [6.788, 2.628, 14.171], [5.449, 5.67, 17.894], [1.998, 0.727, 19.958], [8.109, 1.131, 14.808], [2.753, 6.334, 15.82], [5.553, 1.1, 17.718], [2.002, 4.722, 21.543], [0.092, 9.08, 16.087], [5.504, 3.255, 20.148], [8.728, 6.307, 17.589], [3.752, 6.014, 21.909], [0.25, 2.137, 20.441], [3.766, 8.823, 21.97], [4.31, 6.142, 14.46], [0.126, 6.947, 18.215], [5.505, 4.724, 21.537], [7.26, 8.823, 21.968], [5.51, 8.507, 20.146], [2.47, 1.184, 14.503], [1.077, 4.519, 17.184], [9.003, 5.983, 19.962], [1.999, 6.17, 17.697], [7.208, 4.837, 17.492], [9.013, 9.976, 21.539], [9.013, 8.505, 20.154], [3.627, 4.634, 17.915], [0.298, 7.54, 14.515], [3.789, 8.214, 14.488], [0.265, 8.82, 21.975], [5.307, 2.432, 16.288], [2.195, 2.991, 17.796], [2.01, 8.389, 13.457], [7.255, 2.139, 20.437], [5.513, 9.972, 21.538], [5.336, 6.763, 16.108], [10.133, 10.121, 17.671], [5.507, 0.731, 19.956], [7.251, 6.016, 21.915], [7.26, 7.39, 20.442], [3.756, 0.764, 21.911], [2.001, 3.251, 20.158], [9.008, 0.73, 19.952], [1.996, 5.979, 19.96], [1.892, 8.596, 17.083], [3.845, 1.949, 18.42], [3.861, 7.223, 18.279], [1.684, 9.858, 14.759], [0.254, 6.012, 21.92], [2.011, 9.973, 21.543], [7.136, 7.267, 18.29], [9.002, 3.258, 20.15], [4.888, 2.542, 11.734], [6.902, 5.1, 10.973], [9.363, 4.114, 9.25], [0.001, 4.022, 15.346], [1.528, 2.956, 14.199], [8.93, 5.573, 15.553], [9.649, 10.349, 14.84], [6.892, 8.676, 16.457], [7.744, 3.951, 15.908], [4.288, 1.704, 13.912], [9.266, 9.471, 13.245], [1.499, 9.942, 18.536]]}, "run_times": ["melt and quench of 2 cells with the learned potential PET-MAD, 64 runs (156 atoms): 2,222 to 4,991 s each on 4 vCPUs (AMD EPYC, Intel Xeon).", "r²SCAN relaxation, 127 runs (156 atoms): 95 to 758 s each on 16 vCPUs (AMD EPYC, Intel Xeon).", "HSE06 single point, 4 runs (156 atoms): 324 to 595 s each on 16 vCPUs (AMD EPYC, Intel Xeon)."]}